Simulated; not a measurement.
{"material": "amorphous SiO₂/largely crystalline HfO₂ with an oxide layer of 50% Rb and 50% Zr", "family": "dipole layers between amorphous silica and largely crystalline hafnia", "design": {"dopant": "Rb", "codopant": "Zr", "share": 50}, "added_cations_1e14_per_cm2": {"Rb": 3.63, "Zr": 3.63}, "method": "Learned potentials made this structure. NEP89 quenched the two films, and PET-MAD relaxed them, and then, with every mass set to 25 u, melted the middle of the stack at 5000 K, held it at 3200 K for 4.5 ps, cooled it to 1400 K in 9 ps and then to 100 K, and relaxed it. r²SCAN at 500 eV (PAW, Γ point, dipole correction) then relaxed it for up to 12 steps, towards 0.12 eV/Å. Atoms tagged 0 stayed where the potentials put them, and those tagged 2 moved as one body. The undoped stacks' and crystalline oxides' values were calculated beforehand in the DFT code, with the same PAW files. A threshold shift is the vacuum step of a blank, which is the same stack with a layer of HfO₂, less this stack's.", "check_against_measurements": "This method missed its check: for six elements, differences between mean shifts were 0.32 V off, where 0.25 was allowed and predicting no change gives 0.44. That supports a large change's direction, and not its size. The other quantities are unchecked. No measured shift was compared for Rb. No measured shift was compared for Zr.", "limits": "There is no silicon channel, gate metal or fixed charge, and the layer was put at the interface by hand. The potentials have no explicit long-range electrostatics. PET-MAD's energies favour large dipoles more than r²SCAN's do, so it probably exaggerates differences between layers. The slab's free faces can set its gap. The melt's height is fixed by an assumed volume for each oxide, which the added thickness mostly repeats.", "note": "This is one small glass. Its step scatters from glass to glass by 0.6 to 1.2 V, depending on the layer, so only the mean of many is a prediction. A state's shares are as the DFT code divides it among the atoms, and another division would give other shares.", "zero_of_the_shifts": "The blank only adds HfO₂ to HfO₂, which should shift nothing, yet its vacuum step lies 0.26 ± 0.05 V from that of the stack with no layer, for an unknown cause. So the zero of these shifts is unsure by about that much, and those from the blank were mostly more negative than the measured ones.", "threshold_shift_of_all_cells_V": {"mean": -1.13, "standard_error": 0.084, "cells": 127, "mean_from_the_stack_with_no_layer": -0.869}, "r2SCAN": {"vacuum_step_hafnia_less_silica_eV": 0.62, "slab_gap_eV": 3.421, "highest_filled_state_shares": {"Si": 0.0, "O": 0.95, "Hf": 0.05, "Zr": 0.0, "Rb": 0.0}, "lowest_empty_state_shares": {"Si": 0.23, "O": 0.68, "Hf": 0.01, "Zr": 0.01, "Rb": 0.06}, "threshold_shift_V": -2.016, "largest_force_left_eV_per_angstrom": 0.109, "dopants": {"Rb": {"effective_coordination_number": 5.89, "oxygen_bond_angstrom": 2.927, "share_of_its_oxygens_on_Si": 0.57, "share_of_its_oxygens_on_Hf": 0.48}, "Zr": {"effective_coordination_number": 5.02, "oxygen_bond_angstrom": 2.056, "share_of_its_oxygens_on_Si": 0.1, "share_of_its_oxygens_on_Hf": 0.9}}, "Si_O_Si_bridges": 46, "oxygens_on_one_Si": 4, "O_O_bonds": 0}, "structure_from_the_learned_potentials": {"cell_angstrom": [10.5, 10.5, 29.0], "elements": "Si O O Si O O O O O O O O O O Si O O O O Si O Si O Si O O O Si O O Si O Si Si O O O O O Si O O Si Si Si Si Si O O O O O O Si Si O O O Si Si Si Si O O O O O O Si Si O O O O Hf O O Hf Hf O O Hf O O O O O Hf Hf O O Hf Hf O O Hf O O O O O Hf O O O Hf Hf Hf O O Hf O O O Hf O O O O O O O O Hf O Hf Hf Hf Hf O O O O O O O O Hf Hf Hf Hf O O O Zr O Zr Zr Rb O O O O Zr O O Rb O O Rb Rb O", "tags": "100111110011010010000000101011011001100100010100000110010011110011111001221221222221111112221121211121212221121212221122112211212111221212221111111111111111111111", "positions_angstrom": [[5.923, 5.27, 9.707], [6.033, 1.217, 6.144], [3.886, 8.082, 8.46], [3.822, 4.229, 11.645], [1.552, 0.784, 12.008], [0.846, 6.229, 11.619], [10.247, 0.953, 9.402], [7.434, 5.041, 9.995], [4.447, 2.524, 7.87], [1.002, 2.716, 5.107], [3.433, 2.75, 12.236], [8.672, 1.876, 11.277], [8.086, 0.843, 7.829], [1.458, 7.903, 9.625], [3.244, 1.565, 8.4], [6.092, 9.52, 7.676], [2.568, 4.678, 10.684], [9.304, 9.105, 7.878], [6.905, 5.936, 5.872], [1.547, 9.244, 5.71], [5.449, 5.414, 8.123], [9.769, 4.477, 8.339], [0.288, 3.91, 7.239], [2.596, 6.413, 5.834], [6.88, 0.215, 12.257], [10.462, 9.365, 5.431], [8.325, 9.988, 10.178], [6.982, 0.121, 6.846], [4.186, 5.076, 12.952], [5.025, 4.153, 10.549], [2.14, 1.703, 5.722], [0.325, 3.35, 11.031], [4.82, 7.949, 11.132], [4.805, 9.402, 8.647], [7.857, 9.764, 5.778], [9.112, 3.209, 9.047], [3.257, 7.655, 11.452], [8.753, 5.523, 7.649], [1.642, 5.239, 5.236], [3.017, 1.346, 11.57], [5.622, 3.816, 5.971], [9.032, 7.354, 5.815], [8.516, 5.862, 6.085], [8.331, 0.315, 11.605], [4.952, 2.414, 6.32], [0.658, 10.183, 12.825], [9.152, 8.893, 6.243], [4.192, 6.049, 5.814], [2.104, 0.169, 5.17], [2.278, 7.878, 5.128], [9.487, 4.816, 5.224], [2.895, 1.678, 9.97], [0.996, 8.713, 12.193], [5.515, 5.344, 6.487], [2.284, 7.912, 8.211], [5.2, 9.259, 10.194], [2.138, 6.531, 7.388], [2.01, 1.713, 7.358], [9.063, 10.475, 8.793], [1.667, 7.613, 11.227], [0.983, 4.842, 10.717], [9.8, 2.349, 10.205], [3.814, 0.082, 8.238], [1.738, 9.137, 7.314], [0.188, 5.306, 9.389], [9.541, 10.307, 12.546], [5.51, 6.693, 10.465], [4.167, 0.301, 12.065], [5.462, 10.101, 12.794], [0.465, 4.179, 5.649], [3.65, 2.209, 5.372], [5.464, 8.48, 12.531], [7.339, 10.079, 23.827], [2.091, 3.068, 23.844], [10.183, 6.516, 18.517], [2.091, 10.073, 23.832], [4.534, 6.565, 23.893], [4.788, 6.575, 18.36], [5.964, 3.068, 22.353], [9.778, 3.072, 23.89], [7.338, 3.075, 23.82], [0.718, 10.073, 22.36], [9.78, 6.575, 23.884], [1.474, 3.132, 20.2], [4.904, 3.471, 16.322], [6.114, 9.946, 20.184], [3.857, 1.737, 19.089], [5.11, 1.464, 15.448], [7.507, 4.901, 19.688], [2.091, 6.575, 23.843], [4.535, 3.063, 23.888], [0.72, 3.074, 22.369], [5.269, 2.958, 18.409], [9.142, 3.887, 15.908], [10.104, 4.823, 22.075], [2.223, 8.325, 19.731], [2.127, 8.321, 21.881], [1.302, 5.283, 17.988], [5.39, 0.859, 17.283], [6.237, 3.319, 20.127], [7.375, 8.322, 21.876], [2.298, 4.918, 19.753], [10.102, 8.324, 22.069], [0.915, 6.522, 20.232], [2.13, 4.825, 21.888], [8.633, 8.323, 23.458], [3.383, 1.316, 23.466], [9.388, 2.59, 17.672], [3.148, 1.588, 15.19], [7.377, 4.831, 21.871], [1.996, 1.23, 19.742], [4.534, 10.065, 23.891], [9.823, 0.728, 16.672], [9.78, 10.073, 23.883], [8.63, 1.323, 23.454], [7.374, 1.324, 21.869], [0.846, 2.895, 16.734], [3.99, 4.515, 18.736], [10.103, 1.326, 22.07], [4.847, 1.316, 22.069], [3.572, 8.432, 18.159], [7.367, 2.649, 17.657], [4.852, 4.819, 22.078], [3.383, 8.315, 23.466], [6.132, 6.512, 20.162], [0.577, 4.826, 16.143], [8.63, 4.823, 23.458], [7.281, 8.291, 19.747], [5.965, 10.069, 22.358], [1.822, 0.298, 17.717], [9.966, 6.453, 16.52], [6.297, 5.364, 14.869], [2.127, 1.328, 21.881], [4.851, 8.317, 22.075], [0.762, 8.249, 18.25], [7.34, 6.574, 23.837], [8.606, 9.087, 18.526], [0.721, 6.574, 22.366], [5.97, 6.569, 22.363], [3.386, 4.816, 23.471], [7.118, 3.989, 16.004], [9.273, 4.405, 18.754], [6.687, 2.481, 14.765], [5.412, 10.285, 14.377], [10.245, 10.108, 18.344], [8.608, 6.69, 19.739], [4.735, 10.038, 18.727], [1.393, 1.12, 15.971], [2.168, 8.044, 15.688], [0.809, 9.983, 20.219], [10.262, 1.508, 19.117], [3.425, 6.662, 19.905], [2.131, 5.145, 15.027], [4.232, 5.028, 15.063], [6.026, 8.249, 18.175], [3.286, 10.037, 20.118], [7.231, 3.99, 12.486], [0.945, 10.31, 14.389], [6.475, 5.115, 17.913], [7.277, 8.06, 15.651], [8.734, 7.263, 10.197], [4.277, 6.426, 16.412]]}, "structure_after_r2SCAN": {"cell_angstrom": [10.5, 10.5, 29.0], "elements": "Si O O Si O O O O O O O O O O Si O O O O Si O Si O Si O O O Si O O Si O Si Si O O O O O Si O O Si Si Si Si Si O O O O O O Si Si O O O Si Si Si Si O O O O O O Si Si O O O O Hf O O Hf Hf O O Hf O O O O O Hf Hf O O Hf Hf O O Hf O O O O O Hf O O O Hf Hf Hf O O Hf O O O Hf O O O O O O O O Hf O Hf Hf Hf Hf O O O O O O O O Hf Hf Hf Hf O O O Zr O Zr Zr Rb O O O O Zr O O Rb O O Rb Rb O", "tags": "100111110011010010000000101011011001100100010100000110010011110011111001221221222221111112221121211121212221121212221122112211212111221212221111111111111111111111", "positions_angstrom": [[5.966, 5.27, 9.699], [6.033, 1.217, 6.144], [3.886, 8.082, 8.46], [3.819, 4.229, 11.571], [1.529, 0.768, 11.964], [0.935, 6.184, 11.6], [10.25, 0.93, 9.393], [7.486, 5.044, 9.955], [4.447, 2.524, 7.87], [1.002, 2.716, 5.107], [3.43, 2.757, 12.185], [8.7, 1.865, 11.268], [8.086, 0.843, 7.829], [1.467, 7.899, 9.623], [3.244, 1.565, 8.4], [6.092, 9.52, 7.676], [2.602, 4.624, 10.523], [9.304, 9.105, 7.878], [6.905, 5.936, 5.872], [1.547, 9.244, 5.71], [5.449, 5.414, 8.123], [9.769, 4.477, 8.339], [0.288, 3.91, 7.239], [2.596, 6.413, 5.834], [6.861, 0.255, 12.24], [10.462, 9.365, 5.431], [8.276, 9.994, 10.148], [6.982, 0.121, 6.846], [4.06, 5.156, 12.838], [5.074, 4.153, 10.534], [2.14, 1.703, 5.722], [0.352, 3.343, 11.001], [4.875, 7.942, 11.124], [4.805, 9.402, 8.647], [7.857, 9.764, 5.778], [9.135, 3.191, 9.036], [3.312, 7.632, 11.401], [8.753, 5.523, 7.649], [1.642, 5.239, 5.236], [2.996, 1.344, 11.55], [5.622, 3.816, 5.971], [9.032, 7.354, 5.815], [8.516, 5.862, 6.085], [8.31, 0.312, 11.583], [4.952, 2.414, 6.32], [0.644, 10.153, 12.781], [9.152, 8.893, 6.243], [4.192, 6.049, 5.814], [2.104, 0.169, 5.17], [2.278, 7.878, 5.128], [9.487, 4.816, 5.224], [2.866, 1.683, 9.95], [1.045, 8.68, 12.182], [5.515, 5.344, 6.487], [2.284, 7.912, 8.211], [5.234, 9.248, 10.175], [2.138, 6.531, 7.388], [2.01, 1.713, 7.358], [9.054, 10.469, 8.792], [1.722, 7.588, 11.219], [1.028, 4.82, 10.666], [9.825, 2.332, 10.194], [3.814, 0.082, 8.238], [1.738, 9.137, 7.314], [0.186, 5.313, 9.378], [9.532, 10.221, 12.451], [5.594, 6.7, 10.458], [4.153, 0.29, 11.984], [5.438, 10.131, 12.772], [0.465, 4.179, 5.649], [3.65, 2.209, 5.372], [5.5, 8.507, 12.513], [7.164, 10.159, 23.708], [1.916, 3.148, 23.725], [9.993, 6.61, 18.398], [1.916, 10.152, 23.713], [4.359, 6.645, 23.774], [4.601, 6.655, 18.269], [5.788, 3.148, 22.234], [9.603, 3.152, 23.771], [7.163, 3.155, 23.701], [0.543, 10.153, 22.241], [9.605, 6.655, 23.765], [1.276, 3.215, 20.065], [4.704, 3.554, 16.212], [5.94, 10.026, 20.058], [3.676, 1.807, 18.991], [4.929, 1.557, 15.351], [7.325, 4.984, 19.584], [1.915, 6.655, 23.724], [4.359, 3.143, 23.769], [0.545, 3.154, 22.25], [5.076, 3.037, 18.313], [8.945, 3.97, 15.751], [9.928, 4.903, 21.956], [2.043, 8.41, 19.627], [1.952, 8.4, 21.761], [1.111, 5.373, 17.86], [5.197, 0.946, 17.172], [6.053, 3.398, 20.008], [7.2, 8.402, 21.756], [2.102, 5.001, 19.638], [9.926, 8.404, 21.95], [0.726, 6.602, 20.102], [1.955, 4.905, 21.768], [8.458, 8.403, 23.338], [3.208, 1.395, 23.346], [9.199, 2.66, 17.55], [2.971, 1.667, 15.051], [7.202, 4.91, 21.752], [1.817, 1.318, 19.642], [4.358, 10.145, 23.772], [9.658, 0.799, 16.539], [9.605, 10.153, 23.764], [8.455, 1.403, 23.335], [7.198, 1.404, 21.75], [0.647, 2.988, 16.629], [3.792, 4.591, 18.62], [9.927, 1.406, 21.951], [4.672, 1.396, 21.95], [3.388, 8.508, 18.056], [7.174, 2.727, 17.522], [4.677, 4.899, 21.959], [3.207, 8.395, 23.347], [5.947, 6.589, 20.039], [0.385, 4.913, 16.024], [8.455, 4.903, 23.338], [7.097, 8.372, 19.63], [5.789, 10.149, 22.239], [1.657, 0.392, 17.609], [9.768, 6.538, 16.398], [6.11, 5.458, 14.768], [1.952, 1.408, 21.762], [4.675, 8.397, 21.956], [0.585, 8.334, 18.13], [7.165, 6.654, 23.717], [8.437, 9.15, 18.41], [0.546, 6.654, 22.247], [5.794, 6.649, 22.244], [3.21, 4.896, 23.352], [6.931, 4.086, 15.916], [9.079, 4.482, 18.616], [6.481, 2.582, 14.644], [5.31, 10.347, 14.336], [10.066, 10.183, 18.226], [8.416, 6.763, 19.611], [4.548, 10.122, 18.625], [1.224, 1.215, 15.885], [1.974, 8.114, 15.689], [0.631, 10.065, 20.088], [10.057, 1.582, 18.989], [3.235, 6.738, 19.795], [1.944, 5.21, 14.904], [4.057, 5.114, 14.977], [5.848, 8.318, 18.06], [3.109, 10.115, 20.015], [7.3, 4.053, 12.502], [0.857, 10.308, 14.341], [6.286, 5.187, 17.802], [7.114, 8.124, 15.608], [8.775, 7.272, 10.342], [4.082, 6.504, 16.313]]}, "run_times": ["melt and quench of 2 cells with the learned potential PET-MAD, 64 runs (162 atoms): 2,123 to 4,220 s each on 4 vCPUs (AMD EPYC, Intel Xeon).", "r²SCAN relaxation, 127 runs (162 atoms): 100 to 1,238 s each on 16 vCPUs (AMD EPYC, Intel Xeon).", "HSE06 single point, 4 runs (162 atoms): 411 to 592 s each on 16 vCPUs (AMD EPYC)."]}